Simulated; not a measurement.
{"formula": "Cu2SnTe3", "space_group": "Imm2", "property": "Seebeck coefficient against doping and temperature", "of": {"carriers": "holes"}, "method": {"name": "Boltzmann equation at a constant relaxation time, on HSE06's bands with spin–orbit coupling, as our own script fitted them to its levels and r²SCAN's", "program": "The DFT code and BoltzTraP2 26.3.1", "known_error": "In our tests on five undoped semimetals at 300 K, it had the wrong sign in two, and missed the measured coefficients by 8 to 79 μV/K, while it gave another, Fe₂VAl, a false gap of about 1 eV. In later tests with the DFT code on ScAs and WSi₂, whose bands overlap by over 1 eV, it had the right signs, and missed their small coefficients by up to 7 μV/K. Our only test on a doped crystal whose bands overlap by over 0.1 eV in r²SCAN was Cu₃SbSe₄, which is really a semiconductor, and there it missed measured coefficients by up to 370 μV/K."}, "notes": ["BoltzTraP2 interpolated the bands from 485 k-points that symmetry leaves distinct, and misses further points near the edges by about 1 meV.", "Each mass is that of one parabolic band with as many holes and the same conductivity or Seebeck coefficient. Those are of the holes alone, and count the undoped crystal's own among them.", "The values without an axis are for grains of all orientations side by side.", "While one sign of carrier conducts, the coefficient depends on how the relaxation time changes with energy, and not on its length. The second set of values has scattering in proportion to the density of states, which in doped crystals missed measurements by more, nearly always falling short, and sometimes had the wrong sign. Among undoped semimetals it had the measured sign in CoSi, NbP, NbAs, TaAs and ScAs, but on r²SCAN's bands not in Fe₂VAl.", "Doping only moves the Fermi level in the static crystal's bands, which is crude at 10²¹ per cm³. Phonon drag and polarons are left out, and whether the crystal can be so doped or so heated isn't calculated.", "The remaining notes are on the crystal's structure and ground state.", "r²SCAN+rVV10 puts Cu's and Ag's filled d levels too high, so such a compound's gap is typically 0.6 to 1.1 eV too narrow, and can close."], "caution": "Some of these results are doubtful; see the notes after them.", "values": {"net_doping_per_cm3": [1e+18, 1e+19, 1e+20, 1e+21], "seebeck_coefficient_microvolt_per_K": {"300 K": [-20, 19, 73, 29], "600 K": [-26, 0, 113, 55], "900 K": [-27, -11, 106, 79]}, "seebeck_coefficient_with_scattering_by_density_of_states_microvolt_per_K": {"300 K": [-42, -20, 20, 12], "600 K": [-50, -43, 21, 17], "900 K": [-47, -44, -3, 23]}, "seebeck_coefficient_by_axis_microvolt_per_K": {"a": {"300 K": [-17, 23, 70, 31], "600 K": [-30, -3, 111, 57], "900 K": [-36, -20, 103, 79]}, "b": {"300 K": [-58, -21, 81, 25], "600 K": [-56, -32, 110, 51], "900 K": [-53, -39, 86, 79]}, "c": {"300 K": [4, 36, 72, 28], "600 K": [2, 27, 118, 55], "900 K": [6, 23, 122, 79]}}, "conductivity_over_relaxation_time_1e18_per_ohm_m_s": {"300 K": [2.2, 2.2, 6.7, 49], "600 K": [4.1, 4.0, 7.1, 49], "900 K": [6.7, 6.6, 8.3, 48]}, "conductivity_over_relaxation_time_by_axis_1e18_per_ohm_m_s": {"a": {"300 K": [2.9, 2.9, 9.2, 69], "600 K": [5.5, 5.4, 9.5, 68], "900 K": [9.1, 9.0, 11, 66]}, "b": {"300 K": [1.5, 1.4, 4.0, 26], "600 K": [2.8, 2.7, 4.2, 26], "900 K": [4.6, 4.5, 5.1, 26]}, "c": {"300 K": [2.2, 2.4, 7.0, 53], "600 K": [3.9, 3.9, 7.6, 52], "900 K": [6.2, 6.2, 8.7, 52]}}, "undoped_seebeck_coefficient_microvolt_per_K": {"300 K": -24, "600 K": -29, "900 K": -29}, "undoped_seebeck_coefficient_with_scattering_by_density_of_states_microvolt_per_K": {"300 K": -44, "600 K": -51, "900 K": -47}, "undoped_seebeck_coefficient_by_axis_microvolt_per_K": {"a": {"300 K": -22, "600 K": -33, "900 K": -38}, "b": {"300 K": -61, "600 K": -58, "900 K": -54}, "c": {"300 K": 0, "600 K": -1, "900 K": 5}}, "undoped_conductivity_over_relaxation_time_1e18_per_ohm_m_s": {"300 K": 2.2, "600 K": 4.1, "900 K": 6.7}, "undoped_conductivity_over_relaxation_time_by_axis_1e18_per_ohm_m_s": {"a": {"300 K": 2.9, "600 K": 5.5, "900 K": 9.2}, "b": {"300 K": 1.5, "600 K": 2.9, "900 K": 4.6}, "c": {"300 K": 2.2, "600 K": 3.9, "900 K": 6.2}}, "undoped_carriers_of_each_sign_per_cm3": {"300 K": 1e+19, "600 K": 2.1e+19, "900 K": 3.9e+19}, "fermi_level_below_the_valence_band_top_eV": {"300 K": [0.04, 0.06, 0.18, 0.5], "600 K": [0.03, 0.04, 0.16, 0.49], "900 K": [0.02, 0.03, 0.13, 0.48]}, "conductivity_mass_in_electron_masses": {"300 K": [0.33, 0.33, 0.42, 0.57], "600 K": [0.38, 0.39, 0.43, 0.58], "900 K": [0.43, 0.43, 0.46, 0.59]}, "seebeck_mass_in_electron_masses": {"300 K": [0.37, 0.38, 0.55, 0.96], "600 K": [0.48, 0.49, 0.59, 0.93], "900 K": [0.59, 0.59, 0.65, 0.92]}, "highest_power_factor_over_relaxation_time_1e10_W_per_m_K2_s": {"300 K": 4.4, "600 K": 15, "900 K": 30}, "doping_at_that_power_factor_per_cm3": {"300 K": 2e+20, "600 K": 9e+20, "900 K": 9e+20}, "seebeck_coefficient_at_that_power_factor_microvolt_per_K": {"300 K": 60, "600 K": 57, "900 K": 85}, "with_a_coefficient_of_at_least_100_microvolt_per_K": {"highest_power_factor_over_relaxation_time_1e10_W_per_m_K2_s": {"600 K": 14, "900 K": 29}, "doping_at_that_power_factor_per_cm3": {"600 K": 2e+20, "900 K": 5e+20}, "seebeck_coefficient_at_that_power_factor_microvolt_per_K": {"600 K": 101, "900 K": 101}}, "overlap_of_these_bands_eV": 0.08}, "structure": {"cell": {"a": 4.337, "b": 12.916, "c": 6.045}, "sites": [["Cu", "4d", 0, 0.3297, 0], ["Sn", "2a", 0, 0, 0.0269], ["Te", "2b", 0, 0.5, 0.2202], ["Te", "4d", 0, 0.1801, 0.2776]], "relaxed_in": "r²SCAN+rVV10", "starting_structure": "a calculated one from the Materials Project"}, "ground_state": {"method": "r²SCAN+rVV10", "program": "dft", "energy_above_hull_meV_per_atom": 18, "magnetic_order": "none"}, "notes_on_the_results": {"notes": ["The bands are r²SCAN's, corrected by a fit to HSE06's own levels at 65 k-points. Near the edges the fit misses a point that is left out of it by about 21 meV, on average.", "The bands have an overlap of 0.08 eV, against an overlap of 0.40 eV in r²SCAN with spin–orbit coupling. A narrow gap or an overlap can change much with the method, and these results with it. HSE06 was made self-consistent on a thin k-mesh, which can widen a narrow gap by about 0.05 eV.", "Within 0.3 eV of their top, the valence bands have maxima at a point near k = (0, 0.08, 0) (2 valleys, with one spin), at a point near k = (0, 0.12, 0) (2 valleys, with one spin, 0.02 eV lower) and at Γ (one valley, 0.10 eV lower). Here k is in the reciprocal axes of the conventional cell. Near the conduction band's bottom the fit misses one of HSE06's own levels by 39 meV. Valleys with a barrier of under 15 meV between them count as one. Where the coupling parts the spins, a valley that is named for a point may lie beside it.", "If the real crystal has a gap, even HSE06 may leave it too narrow or closed, since the structure was relaxed without one, which can move the bonds that set it.", "The undoped crystal's own electrons and holes change the coefficient by 10 μV/K or more up to 10¹⁹ per cm³ at 300 K, up to 10²⁰ at 600 K and up to 10²⁰ at 900 K, and the second set's often at heavier doping and lower temperature too. Those values, of which some even have their sign reversed, hang on the overlap, and on giving electrons and holes the same relaxation time.", "The undoped values hang on the overlap, and the coefficient above all on the assumption that electrons and holes have the same relaxation time.", "The highest power factor is sought among the dopings of 10¹⁷ to 10²¹ per cm³ that give the coefficient the carriers' own sign, and leave the Fermi level within 0.5 eV of the overlap. At 300, 600 and 900 K its coefficient is under 100 μV/K in size, so the carriers' own conduction of heat would leave a poor thermoelectric."]}, "run_times": {"this_property": ["r²SCAN single point, 2 runs (6 atoms): 8 s (72 k-points) and 30 s (540 k-points) on 4 vCPUs (AMD EPYC).", "r²SCAN single point with band energies, 2 runs (6 atoms, 243 k-points): 28 s (bands at 220 k-points) and 31 s (bands at 712 k-points) on 16 vCPUs.", "r²SCAN single point with band energies (6 atoms, 243 k-points, bands at 15 k-points): 13 s on 4 vCPUs (AMD EPYC).", "r²SCAN+SOC single point with band energies, 11 runs (6 atoms, 320 k-points): from 39 s (bands at 8 k-points) to 96 s (bands at 127 k-points) on 16 vCPUs (AMD EPYC), summing to 12 min.", "Gaussian-process model of a hybrid's correction to the bands, 5 runs: 2 to 3 s each on 4 vCPUs (AMD EPYC), summing to 11 s.", "HSE06+SOC single point with band energies, 4 runs (6 atoms, 32 k-points, light settings): from 4.5 min (bands at 12 k-points) to 7.8 min (bands at 18 k-points) on 16 vCPUs (AMD EPYC), summing to 23 min.", "BoltzTraP2, band interpolation and Boltzmann transport (6 atoms, 8 bands, 485 irreducible k-points): 22 s on 4 vCPUs (AMD EPYC).", "BoltzTraP2, band interpolation and search for valleys (6 atoms, 8 bands, 485 irreducible k-points): 20 s on 4 vCPUs (AMD EPYC).", "Together these used 9.7 vCPU-hours."]}}